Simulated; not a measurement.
{"formula": "CoSO4", "space_group": "Cmcm", "property": "surface energy and band edges", "of": {"face": "(0 0 1)", "termination": "half a plane of Co, with O at 0.41 Å beneath it as cut"}, "method": {"name": "r²SCAN+U (U = 2.3 eV on Co) on a slab", "program": "dft", "known_error": "Magnets with a gap are untested, and on ten faces of other crystals ionisation energies were on average 0.8 eV too low in r²SCAN and 0.4 eV off in HSE06, and up to 1.7 and 1.1 too low. No slab in those tests had a U."}, "notes": ["The slab was started in the crystal's magnetic order, and no other was tried at the face.", "The band edges are the crystal's own, and leave out the face's states in the gap.", "The moments are sizes, for each element's outermost atoms, however deep those lie. Each is within a sphere whose radius is about 0.4 of its atom's shortest bond, so a change in that bond at the face changes the value by that alone.", "The cut leaves half of one plane on each side, and a face that ends in a whole plane can have very different values.", "The cut breaks 14.6 Co–O (2.02 to 2.16 Å) bonds per nm², for the two new faces together.", "The slab is bare and stoichiometric. A learned potential (PET-OMat) chose its cut and starting positions, from which r²SCAN+U relaxed it, with its middle held. A reconstruction may have been missed.", "The remaining notes are on the crystal's structure and ground state.", "In our tests on oxides, the gap in r²SCAN with a U missed measured ones by 0.5 eV on average, and was about as often too wide as too narrow.", "r²SCAN+U can choose the wrong magnetic order, or give one to a crystal that really has none."], "caution": "Some of these results are doubtful; see the notes after them.", "structure": {"cell": {"a": 5.19, "b": 7.905, "c": 6.536}, "sites": [["Co", "4a", 0, 0, 0], ["S", "4c", 0, 0.3508, 0.25], ["O", "8f", 0, 0.2503, 0.0624], ["O", "8g", 0.2348, 0.4616, 0.25]], "relaxed_in": "r²SCAN+U (U = 2.3 eV on Co)", "starting_structure": "a calculated one from the Materials Project", "slab": {"atoms": 144, "thickness_A": 19.6, "surface_cell": {"a": 7.91, "b": 10.38, "gamma": 90.0}}}, "values": {"surface_energy_J_per_m2": 0.79, "ionisation_energy_eV": 6.47, "electron_affinity_eV": 2.82, "gap_at_face_eV": 2.84, "empty_surface_states_below_conduction_bottom_eV": 0.8, "tensile_surface_stress_averaged_over_directions_N_per_m": -0.3, "outer_atoms_move_out_from_slab_middle_A": {"Co": -0.35}, "moment_within_spheres_of_topmost_atoms_μB": {"Co": 2.49}, "their_moment_within_spheres_in_the_crystal_μB": {"Co": 2.62}}, "ground_state": {"method": "r²SCAN+U", "program": "dft", "energy_above_hull_meV_per_atom": 0, "magnetic_order": "antiferromagnetic"}, "notes_on_the_results": {"notes": ["A calculation of the band edges in HSE06 failed.", "In the slab's middle, the orbitals that have a U started from the crystal's own filling. Near its faces they went on from a thinner slab's, which had started from that too. The free atoms were slightly shaken. Some or all of the outer Co ions ended in another filling than the crystal's. The outer ions' other fillings weren't searched, and one may lie lower."]}, "run_times": {"this_property": ["The learned potential PET-OMat, first guess at the structure, which DFT may not use (24 atoms): 7 s on 4 vCPUs (AMD EPYC).", "The learned potential PET-OMat, screening and relaxations of candidate slabs, 4 runs: from 2.6 min (at most 96 atoms, 1 face) to 8.3 min (at most 96 atoms, 9 faces) on 16 vCPUs, summing to 20 min.", "r²SCAN+U relaxation in a fixed cell, 10 runs (spin-polarised): from 94 s (24 atoms, 60 k-points, 6 steps) to 22 min (144 atoms, 6 k-points, cell with vacuum, 6 steps) on 16 vCPUs (Intel Xeon), summing to 76 min.", "r²SCAN+U single point (24 atoms, 60 k-points, spin-polarised): 60 s on 4 vCPUs (Intel Xeon).", "r²SCAN+U single point, 12 runs (spin-polarised): from 12 s (24 atoms, 72 k-points) to 7.8 min (120 atoms, 12 k-points, cell with vacuum) on 16 vCPUs, summing to 26 min.", "r²SCAN+U single point with band energies, 3 runs (bands at 17 k-points, spin-polarised, cell with vacuum): from 6.3 min (120 atoms, 12 k-points) to 9.5 min (144 atoms, 6 k-points) on 16 vCPUs (Intel Xeon), summing to 24 min.", "r²SCAN+U single point with band energies, 2 runs (24 atoms, bands at 1 k-point, spin-polarised): 20 s (24 k-points) and 22 s (36 k-points) on 4 vCPUs (Intel Xeon).", "HSE06 single point (24 atoms, 24 k-points, spin-polarised): 20 s on 16 vCPUs (AMD EPYC).", "HSE06 single point, unfinished, 2 runs (72 atoms, 4 k-points, spin-polarised, cell with vacuum): 10 to 20 h each on 16 vCPUs (Intel Xeon).", "HSE06 single point, unfinished (96 atoms, 4 k-points, spin-polarised, cell with vacuum): 5.0 h on 32 vCPUs (Intel Xeon).", "Together these used 679 vCPU-hours.", "These runs were for 4 cuts of its faces together."]}}